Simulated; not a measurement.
{"formula": "Sc8Se", "space_group": "P-62m", "property": "surface energy and work function", "of": {"face": "(0 0 0 1)", "terminations": ["5 Sc, with Sc3Se at 1.76 Å beneath it as cut", "Sc3Se, with 5 Sc at 1.76 Å beneath it as cut"]}, "method": {"name": "r²SCAN on a slab", "program": "dft", "known_error": "In our r²SCAN tests, work functions were 0.2 eV too low on average and up to 0.7 (37 faces of 16 crystals), and five elements' mean surface energies within 21% of measurement; compounds' are untested."}, "notes": ["The surface stress is rough: in our test on one face of a metal, it went from 0.8 to 1.9 N/m with the mesh and the thickness.", "The cut breaks 38.4 Sc–Sc (3.10 to 3.51 Å) and 5.0 Sc–Se (2.80 Å) bonds per nm², for the two new faces together.", "The slab's two sides differ, so its energy and stress are their means, and any pair of numbers is in the order of the terminations.", "The slab is bare and stoichiometric. A learned potential (PET-OMat) chose its cut and starting positions, from which r²SCAN relaxed it, with its middle held. A reconstruction may have been missed, and no other thickness was tried."], "structure": {"cell": {"a": 8.313, "c": 3.511}, "sites": [["Sc", "2c", "1/3", "2/3", 0], ["Sc", "3f", 0.2629, 0, 0], ["Sc", "3g", 0.6053, 0, 0.5], ["Se", "1b", 0, 0, 0.5]], "relaxed_in": "r²SCAN", "starting_structure": "a guess, made by putting other elements into another crystal's structure, and relaxing or resizing it with learned potentials", "slab": {"atoms": 27, "thickness_A": 10.5, "surface_cell": {"a": 8.31, "b": 8.31, "gamma": 120.0}}}, "values": {"mean_surface_energy_J_per_m2": 1.47, "work_function_eV": [3.15, 2.91], "mean_tensile_surface_stress_averaged_over_directions_N_per_m": 1.4, "outer_atoms_move_out_from_slab_middle_A": [{"Sc": -0.03}, {"Sc": -0.12, "Se": 0.12}]}, "ground_state": {"method": "r²SCAN", "program": "dft", "energy_above_hull_meV_per_atom": 12, "magnetic_order": "none"}, "run_times": {"this_property": ["The learned potential PET-OMat, first guess at the structure, which DFT may not use (9 atoms): 8 s on 4 vCPUs (AMD EPYC).", "The learned potential PET-OMat, screening and relaxations of candidate slabs, 3 runs (at most 112 atoms): from 27 s (1 face) to 2.8 min (8 faces) on 16 vCPUs (AMD EPYC), summing to 4.3 min.", "r²SCAN relaxation in a fixed cell, 5 runs (cell with vacuum): from 32 s (27 atoms, 25 k-points, 5 steps) to 6.1 min (54 atoms, 22 k-points, 5 steps) on 16 vCPUs (AMD EPYC), summing to 9.9 min.", "r²SCAN single point, 7 runs: from 29 s (27 atoms, 49 k-points, cell with vacuum) to 3.5 min (54 atoms, 32 k-points, cell with vacuum) on 16 vCPUs (AMD EPYC), summing to 9.8 min.", "r²SCAN single point, 3 runs (9 atoms): from 33 s (931 k-points) to 1.9 min (1,120 k-points) on 4 vCPUs (AMD EPYC), summing to 3.6 min.", "Together these used 6.6 vCPU-hours.", "These runs were for 5 cuts of its faces together."]}}